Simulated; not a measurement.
{"material": "amorphous SiO₂/largely crystalline HfO₂ with an oxide layer of 75% Ti and 25% Lu", "family": "dipole layers between amorphous silica and largely crystalline hafnia", "design": {"dopant": "Ti", "codopant": "Lu", "share": 25}, "added_cations_1e14_per_cm2": {"Lu": 1.81, "Ti": 5.44}, "method": "Learned potentials made this structure. NEP89 quenched the two films, and PET-MAD relaxed them, and then, with every mass set to 25 u, melted the middle of the stack at 5000 K, held it at 3200 K for 4.5 ps, cooled it to 1400 K in 9 ps and then to 100 K, and relaxed it. r²SCAN at 500 eV (PAW, Γ point, dipole correction) then relaxed it for up to 12 steps, towards 0.12 eV/Å. Atoms tagged 0 stayed where the potentials put them, and those tagged 2 moved as one body. The undoped stacks' and crystalline oxides' values were calculated beforehand in the DFT code, with the same PAW files. A threshold shift is the vacuum step of a blank, which is the same stack with a layer of HfO₂, less this stack's.", "check_against_measurements": "This method missed its check: for six elements, differences between mean shifts were 0.32 V off, where 0.25 was allowed and predicting no change gives 0.44. That supports a large change's direction, and not its size. The other quantities are unchecked. No measured shift was compared for Lu. Measured with Ti alone, in other stacks: about +0.25 V for 1 nm of its oxide (Maeng et al., Applied Physics Letters 96, 082905, 2010).", "limits": "There is no silicon channel, gate metal or fixed charge, and the layer was put at the interface by hand. The potentials have no explicit long-range electrostatics. PET-MAD's energies favour large dipoles more than r²SCAN's do, so it probably exaggerates differences between layers. The slab's free faces can set its gap. The melt's height is fixed by an assumed volume for each oxide, which the added thickness mostly repeats.", "note": "This is one small glass. Its step scatters from glass to glass by 0.6 to 1.2 V, depending on the layer, so only the mean of many is a prediction. A state's shares are as the DFT code divides it among the atoms, and another division would give other shares.", "zero_of_the_shifts": "The blank only adds HfO₂ to HfO₂, which should shift nothing, yet its vacuum step lies 0.26 ± 0.05 V from that of the stack with no layer, for an unknown cause. So the zero of these shifts is unsure by about that much, and those from the blank were mostly more negative than the measured ones. This layer's mean shift is negative from the blank and positive from the stack with no layer, so the calculation doesn't show which way it moves a threshold.", "threshold_shift_of_all_cells_V": {"mean": -0.099, "standard_error": 0.064, "cells": 126, "mean_from_the_stack_with_no_layer": 0.167}, "r2SCAN": {"vacuum_step_hafnia_less_silica_eV": -2.026, "slab_gap_eV": 2.875, "highest_filled_state_shares": {"O": 0.92, "Si": 0.03, "Hf": 0.0, "Ti": 0.01, "Lu": 0.04}, "lowest_empty_state_shares": {"O": 0.24, "Si": 0.0, "Hf": 0.07, "Ti": 0.69, "Lu": 0.0}, "threshold_shift_V": 0.172, "largest_force_left_eV_per_angstrom": 0.105, "dopants": {"Lu": {"effective_coordination_number": 5.4, "oxygen_bond_angstrom": 2.207, "share_of_its_oxygens_on_Si": 0.5, "share_of_its_oxygens_on_Hf": 0.3}, "Ti": {"effective_coordination_number": 4.44, "oxygen_bond_angstrom": 1.886, "share_of_its_oxygens_on_Si": 0.31, "share_of_its_oxygens_on_Hf": 0.69}}, "Si_O_Si_bridges": 41, "oxygens_on_one_Si": 15, "O_O_bonds": 0}, "structure_from_the_learned_potentials": {"cell_angstrom": [10.5, 10.5, 29.0], "elements": "O O O O O O O O O O Si O O Si O Si O Si Si Si O O Si O Si Si O O O O O O O O O Si Si Si Si O O O O Si Si Si Si O O O O O O Si O Si Si Si O Si Si O O O Si O O O O O O O Hf O O Hf O O O Hf Hf O Hf O Hf Hf Hf Hf O Hf O O Hf O O O Hf Hf Hf O O O O O O O O O O O O Hf Hf O Hf Hf O O O Hf O O Hf O O O O O Hf O O O O O O Hf O O Hf O O O O Hf O O O O Ti Ti O O Ti O O O O Ti O Ti O O O Lu O Ti Lu", "tags": "00000010100110011001011100111000000101111111001101010010101110101011111111121122221111221121212211222221111222121122121111112121212212212211222211111111111111111111111", "positions_angstrom": [[5.554, 1.892, 6.319], [6.562, 4.452, 5.811], [10.26, 9.547, 7.757], [0.335, 1.472, 8.875], [4.855, 10.169, 7.684], [3.696, 0.195, 5.343], [0.582, 9.862, 10.352], [0.95, 10.071, 5.43], [2.855, 3.52, 11.376], [6.982, 8.707, 7.785], [5.445, 3.518, 6.613], [6.717, 3.777, 15.094], [1.105, 1.619, 11.93], [2.313, 3.588, 6.247], [0.058, 5.784, 8.022], [2.388, 4.981, 10.944], [10.179, 9.532, 17.549], [0.138, 5.9, 6.408], [1.889, 1.726, 8.479], [3.272, 7.409, 12.369], [4.656, 7.613, 8.589], [0.858, 4.934, 10.377], [6.764, 2.942, 16.566], [7.811, 3.662, 9.873], [2.177, 0.62, 5.803], [10.296, 10.442, 9.085], [5.511, 1.164, 14.346], [3.084, 6.824, 17.916], [3.061, 0.695, 14.999], [8.821, 9.131, 5.726], [3.919, 3.954, 6.156], [5.776, 3.847, 8.203], [0.394, 7.495, 6.058], [2.238, 0.575, 7.412], [6.264, 9.827, 5.543], [3.398, 10.468, 16.411], [7.304, 8.705, 6.171], [2.601, 1.923, 11.369], [0.1, 6.151, 9.591], [8.036, 8.966, 11.295], [8.699, 0.05, 9.371], [6.094, 5.779, 9.946], [1.087, 7.426, 9.839], [4.692, 6.577, 9.909], [7.601, 5.665, 6.253], [6.919, 4.729, 9.007], [7.527, 10.248, 10.438], [2.308, 8.623, 11.894], [7.612, 5.646, 7.876], [3.418, 5.58, 9.818], [9.173, 5.46, 5.807], [7.627, 6.545, 15.342], [2.057, 3.175, 7.794], [10.387, 9.056, 6.214], [10.168, 1.084, 14.556], [5.102, 0.3, 6.199], [4.011, 1.469, 13.888], [5.566, 8.991, 8.549], [6.58, 3.59, 12.175], [0.934, 8.476, 11.075], [7.643, 2.81, 11.313], [7.103, 7.134, 5.716], [4.564, 7.374, 11.354], [1.957, 2.213, 5.381], [8.765, 7.539, 11.574], [1.336, 4.87, 5.897], [6.062, 9.72, 9.915], [10.27, 7.972, 12.087], [7.713, 1.681, 15.939], [9.153, 6.572, 10.256], [3.62, 1.115, 12.35], [9.016, 3.017, 12.288], [2.902, 0.229, 19.624], [1.324, 7.028, 19.801], [3.175, 5.252, 15.384], [1.358, 7.282, 22.125], [3.817, 3.071, 13.973], [1.212, 9.671, 19.469], [8.358, 5.916, 23.6], [10.108, 4.616, 23.229], [4.86, 2.032, 22.128], [4.86, 5.913, 23.597], [4.498, 2.769, 18.394], [8.549, 9.837, 19.7], [1.179, 8.053, 17.942], [5.001, 7.944, 18.137], [6.606, 9.865, 23.227], [6.611, 4.62, 23.228], [7.354, 1.202, 11.156], [8.28, 8.48, 18.293], [6.606, 8.393, 21.835], [8.618, 4.64, 19.71], [1.357, 2.031, 22.129], [5.115, 4.352, 19.442], [1.357, 8.722, 23.65], [8.356, 0.663, 23.604], [1.04, 4.667, 15.553], [10.152, 0.531, 19.52], [10.106, 9.867, 23.228], [3.109, 3.142, 21.843], [10.108, 3.143, 21.841], [8.355, 8.722, 23.647], [4.861, 3.473, 23.654], [4.918, 6.84, 19.9], [1.061, 4.56, 19.853], [1.34, 1.809, 19.89], [3.218, 1.025, 17.711], [4.854, 0.663, 23.599], [10.108, 8.392, 21.838], [3.108, 8.394, 21.837], [3.799, 9.162, 19.11], [8.357, 7.281, 22.122], [9.437, 0.612, 16.309], [9.752, 6.99, 17.945], [4.857, 7.281, 22.123], [3.109, 4.616, 23.23], [8.397, 1.763, 20.054], [1.359, 5.912, 23.598], [3.699, 7.672, 13.912], [6.807, 5.525, 19.568], [10.425, 4.664, 17.651], [6.392, 1.876, 17.99], [8.594, 5.574, 16.686], [6.929, 6.808, 17.983], [8.359, 3.474, 23.654], [8.357, 7.127, 20.058], [10.105, 5.864, 21.642], [6.383, 9.288, 18.768], [8.358, 2.03, 22.129], [2.821, 3.861, 18.441], [1.357, 3.47, 23.657], [3.1, 0.615, 21.643], [10.109, 1.727, 17.864], [3.108, 5.866, 21.643], [10.104, 0.614, 21.644], [2.972, 5.585, 19.528], [4.857, 8.721, 23.651], [6.605, 0.615, 21.643], [6.809, 0.628, 19.552], [4.789, 1.449, 19.979], [1.355, 0.662, 23.602], [6.61, 5.865, 21.64], [6.611, 3.144, 21.84], [3.106, 9.868, 23.228], [6.86, 9.429, 14.228], [7.437, 4.148, 17.481], [4.91, 7.321, 16.165], [2.479, 9.122, 16.607], [0.947, 3.234, 18.261], [10.062, 5.667, 19.612], [2.78, 1.494, 9.812], [4.958, 9.974, 16.458], [0.02, 2.307, 13.192], [2.473, 5.998, 12.225], [0.956, 3.659, 13.819], [7.862, 6.736, 12.618], [5.051, 3.245, 16.555], [6.476, 0.05, 15.449], [5.488, 5.497, 13.71], [3.149, 7.058, 15.678], [1.278, 6.802, 16.108], [1.468, 3.039, 16.544], [7.894, 9.766, 16.65], [6.167, 7.46, 14.184], [9.531, 4.748, 15.146], [4.823, 4.277, 14.797], [7.736, 4.754, 13.514]]}, "structure_after_r2SCAN": {"cell_angstrom": [10.5, 10.5, 29.0], "elements": "O O O O O O O O O O Si O O Si O Si O Si Si Si O O Si O Si Si O O O O O O O O O Si Si Si Si O O O O Si Si Si Si O O O O O O Si O Si Si Si O Si Si O O O Si O O O O O O O Hf O O Hf O O O Hf Hf O Hf O Hf Hf Hf Hf O Hf O O Hf O O O Hf Hf Hf O O O O O O O O O O O O Hf Hf O Hf Hf O O O Hf O O Hf O O O O O Hf O O O O O O Hf O O Hf O O O O Hf O O O O Ti Ti O O Ti O O O O Ti O Ti O O O Lu O Ti Lu", "tags": "00000010100110011001011100111000000101111111001101010010101110101011111111121122221111221121212211222221111222121122121111112121212212212211222211111111111111111111111", "positions_angstrom": [[5.554, 1.892, 6.319], [6.562, 4.452, 5.811], [10.26, 9.547, 7.757], [0.335, 1.472, 8.875], [4.855, 10.169, 7.684], [3.696, 0.195, 5.343], [0.548, 9.872, 10.37], [0.95, 10.071, 5.43], [2.898, 3.547, 11.315], [6.982, 8.707, 7.785], [5.445, 3.518, 6.613], [6.788, 3.887, 14.979], [1.188, 1.628, 11.885], [2.313, 3.588, 6.247], [0.058, 5.784, 8.022], [2.404, 5.006, 10.918], [10.246, 9.674, 17.455], [0.138, 5.9, 6.408], [1.889, 1.726, 8.479], [3.294, 7.446, 12.309], [4.656, 7.613, 8.589], [0.862, 4.961, 10.385], [6.833, 3.062, 16.45], [7.833, 3.666, 9.843], [2.177, 0.62, 5.803], [10.296, 10.442, 9.085], [5.59, 1.327, 14.293], [3.172, 6.941, 17.767], [3.137, 0.771, 14.88], [8.821, 9.131, 5.726], [3.919, 3.954, 6.156], [5.776, 3.847, 8.203], [0.394, 7.495, 6.058], [2.238, 0.575, 7.412], [6.264, 9.827, 5.543], [3.478, 10.572, 16.297], [7.304, 8.705, 6.171], [2.674, 1.949, 11.314], [0.122, 6.174, 9.575], [8.104, 9.019, 11.26], [8.693, 0.092, 9.33], [6.1, 5.776, 9.949], [1.11, 7.448, 9.816], [4.704, 6.577, 9.887], [7.601, 5.665, 6.253], [6.919, 4.729, 9.007], [7.538, 10.274, 10.405], [2.331, 8.66, 11.848], [7.612, 5.646, 7.876], [3.416, 5.606, 9.787], [9.173, 5.46, 5.807], [7.663, 6.643, 15.209], [2.057, 3.175, 7.794], [10.387, 9.056, 6.214], [10.252, 1.174, 14.453], [5.102, 0.3, 6.199], [4.088, 1.567, 13.797], [5.566, 8.991, 8.549], [6.609, 3.606, 12.144], [0.947, 8.485, 11.058], [7.66, 2.818, 11.275], [7.103, 7.134, 5.716], [4.589, 7.401, 11.313], [1.957, 2.213, 5.381], [8.798, 7.582, 11.519], [1.336, 4.87, 5.897], [6.074, 9.714, 9.916], [10.301, 7.952, 12.08], [7.804, 1.811, 15.83], [9.17, 6.609, 10.216], [3.736, 1.167, 12.264], [9.051, 3.055, 12.216], [2.991, 0.346, 19.478], [1.405, 7.148, 19.648], [3.232, 5.331, 15.264], [1.446, 7.404, 21.97], [3.822, 3.156, 13.874], [1.305, 9.796, 19.338], [8.446, 6.038, 23.445], [10.196, 4.739, 23.074], [4.948, 2.155, 21.972], [4.948, 6.035, 23.442], [4.558, 2.902, 18.256], [8.625, 9.974, 19.571], [1.246, 8.185, 17.804], [5.1, 8.089, 17.98], [6.694, 9.988, 23.072], [6.699, 4.742, 23.072], [7.36, 1.217, 11.141], [8.36, 8.615, 18.168], [6.695, 8.515, 21.68], [8.695, 4.789, 19.553], [1.445, 2.153, 21.974], [5.169, 4.492, 19.305], [1.445, 8.844, 23.495], [8.444, 0.786, 23.449], [1.103, 4.765, 15.4], [10.239, 0.648, 19.367], [10.194, 9.989, 23.072], [3.197, 3.265, 21.688], [10.196, 3.265, 21.686], [8.443, 8.845, 23.492], [4.95, 3.595, 23.499], [5.011, 6.975, 19.748], [1.145, 4.674, 19.711], [1.422, 1.933, 19.746], [3.309, 1.148, 17.574], [4.943, 0.786, 23.444], [10.196, 8.515, 21.682], [3.196, 8.516, 21.682], [3.898, 9.288, 18.982], [8.446, 7.403, 21.967], [9.505, 0.737, 16.187], [9.824, 7.12, 17.793], [4.945, 7.404, 21.968], [3.197, 4.739, 23.074], [8.481, 1.895, 19.896], [1.447, 6.034, 23.443], [3.747, 7.744, 13.833], [6.875, 5.657, 19.411], [10.52, 4.8, 17.505], [6.457, 2.005, 17.849], [8.654, 5.716, 16.548], [7.007, 6.946, 17.84], [8.447, 3.596, 23.499], [8.43, 7.262, 19.908], [10.193, 5.986, 21.487], [6.476, 9.43, 18.616], [8.446, 2.152, 21.974], [2.896, 4.003, 18.284], [1.445, 3.593, 23.502], [3.188, 0.737, 21.488], [10.183, 1.86, 17.728], [3.196, 5.988, 21.488], [10.192, 0.737, 21.489], [3.075, 5.707, 19.374], [4.946, 8.843, 23.496], [6.693, 0.737, 21.488], [6.893, 0.764, 19.409], [4.873, 1.589, 19.838], [1.443, 0.785, 23.446], [6.698, 5.987, 21.485], [6.699, 3.266, 21.685], [3.194, 9.99, 23.073], [6.847, 9.526, 14.074], [7.49, 4.291, 17.355], [4.99, 7.424, 16.037], [2.547, 9.247, 16.513], [1.018, 3.358, 18.12], [10.154, 5.786, 19.451], [2.823, 1.488, 9.773], [5.034, 10.063, 16.35], [0.087, 2.378, 13.087], [2.498, 6.031, 12.197], [1.012, 3.762, 13.679], [7.848, 6.798, 12.531], [5.118, 3.372, 16.431], [6.549, 0.143, 15.324], [5.525, 5.563, 13.571], [3.215, 7.12, 15.592], [1.347, 6.915, 15.978], [1.535, 3.147, 16.401], [7.979, 9.872, 16.489], [6.198, 7.531, 14.027], [9.589, 4.869, 15.016], [4.883, 4.35, 14.661], [7.827, 4.811, 13.401]]}, "run_times": ["melt and quench of 2 cells with the learned potential PET-MAD, 64 runs (167 atoms): 2,076 to 5,847 s each on 4 vCPUs (AMD EPYC, Intel Xeon).", "r²SCAN relaxation, 128 runs (167 atoms): 122 to 1,165 s each on 16 vCPUs (AMD EPYC, Intel Xeon).", "HSE06 single point, 4 runs (167 atoms): 754 to 1,381 s each on 16 vCPUs (Intel Xeon)."]}